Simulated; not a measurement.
{"formula": "C12H16Cu3N16O2", "space_group": "C2/m", "property": "electric field gradients and quadrupole couplings", "method": {"name": "r²SCAN+rVV10", "program": "dft", "known_error": "In our tests on 74 crystals, none a known magnet or with a U, 83 quadrupole couplings lay typically 10% from the measured ones, but small ones can be far off, and in four salts with nearly degenerate d orbitals Fe's Mössbauer splittings were mostly 1.6 to 3 times too large."}, "notes": ["The gradients are for atoms at rest. Vzz is the tensor's principal value of largest size. A coupling is the size of eQVzz/h, for the isotope's tabulated quadrupole moment Q (Stone, IAEA, INDC(NDS)-0833, 2021). A site's number counts its element's sites in the structure's order.", "The gradients are those of the magnetic state, whose order, uneven filling of the orbitals or slight distortion can give a site a gradient or an asymmetry that the structure's symmetry forbids. Where it makes a site's atoms differ, the largest is given. An NQR line leaves out the hyperfine field of that order, which would split it.", "Our tests had no ²H, and no ¹⁴N in a molecule. Where water or a CH₃, NH₃ or NH₄ group turns, a measured coupling is an average, and can be far smaller.", "The remaining notes are on the crystal's structure and ground state.", "Without a U, the gap in r²SCAN+rVV10 of a compound with moments on an open d shell can be several times too narrow.", "r²SCAN+rVV10 can choose the wrong magnetic order, or give one to a crystal that really has none."], "caution": "Some of these results are doubtful; see the notes after them.", "structure": {"cell": {"a": 7.525, "b": 17.185, "c": 7.655, "beta": 110.91}, "sites": [["Cu", "2a", 0, 0, 0], ["Cu", "4h", 0, 0.2693, 0.5], ["C", "8j", 0.0242, 0.1389, 0.7694], ["C", "8j", 0.1899, 0.4324, 0.2334], ["C", "8j", 0.2349, 0.1385, 0.8351], ["O", "4i", 0.266, 0, 0.8504], ["N", "8j", 0.0846, 0.0853, 0.19], ["N", "8j", 0.0865, 0.1923, 0.3441], ["N", "8j", 0.2328, 0.3295, 0.6306], ["N", "8j", 0.2344, 0.3939, 0.7221], ["H", "8j", 0.0363, 0.4283, 0.2], ["H", "8j", 0.2054, 0.3598, 0.012], ["H", "8j", 0.2184, 0.3094, 0.2181], ["H", "8j", 0.2566, 0.4373, 0.3863]], "relaxed_in": "r²SCAN+rVV10", "starting_structure": "a measured one from the Crystallography Open Database"}, "values": {"sites": {"Cu1": {"Vzz_1e21_V_per_m2": -5.81, "asymmetry": 0.09, "Vzz_axis": "at 86° to its shortest bond (to N)", "isotope": "63Cu", "quadrupole_coupling_size_MHz": 30.9, "highest_NQR_line_MHz": 15.5}, "Cu2": {"Vzz_1e21_V_per_m2": 3.2, "asymmetry": 0.8, "Vzz_axis": "at 75° to its shortest bond (to N)", "isotope": "63Cu", "quadrupole_coupling_size_MHz": 17.0, "highest_NQR_line_MHz": 9.36}, "C1": {"Vzz_1e21_V_per_m2": -1.93, "asymmetry": 0.71}, "C2": {"Vzz_1e21_V_per_m2": 3.85, "asymmetry": 0.37}, "C3": {"Vzz_1e21_V_per_m2": 1.23, "asymmetry": 0.7}, "O": {"Vzz_1e21_V_per_m2": -19.4, "asymmetry": 0.75, "isotope": "17O", "quadrupole_coupling_size_MHz": 12.0, "highest_NQR_line_MHz": 3.3}, "N1": {"Vzz_1e21_V_per_m2": 5.4, "asymmetry": 0.84, "isotope": "14N", "quadrupole_coupling_size_MHz": 2.67, "highest_NQR_line_MHz": 2.56}, "N2": {"Vzz_1e21_V_per_m2": -6.2, "asymmetry": 0.93, "isotope": "14N", "quadrupole_coupling_size_MHz": 3.06, "highest_NQR_line_MHz": 3.01}, "N3": {"Vzz_1e21_V_per_m2": 6.52, "asymmetry": 0.9, "isotope": "14N", "quadrupole_coupling_size_MHz": 3.22, "highest_NQR_line_MHz": 3.15}, "N4": {"Vzz_1e21_V_per_m2": -8.75, "asymmetry": 0.61, "isotope": "14N", "quadrupole_coupling_size_MHz": 4.33, "highest_NQR_line_MHz": 3.9}, "H1": {"Vzz_1e21_V_per_m2": 2.57, "asymmetry": 0.07, "isotope": "2H", "quadrupole_coupling_size_MHz": 0.177, "highest_NQR_line_MHz": 0.136}, "H2": {"Vzz_1e21_V_per_m2": 2.67, "asymmetry": 0.04, "isotope": "2H", "quadrupole_coupling_size_MHz": 0.185, "highest_NQR_line_MHz": 0.14}, "H3": {"Vzz_1e21_V_per_m2": 2.71, "asymmetry": 0.03, "isotope": "2H", "quadrupole_coupling_size_MHz": 0.187, "highest_NQR_line_MHz": 0.142}, "H4": {"Vzz_1e21_V_per_m2": 2.59, "asymmetry": 0.08, "isotope": "2H", "quadrupole_coupling_size_MHz": 0.179, "highest_NQR_line_MHz": 0.138}}}, "ground_state": {"method": "r²SCAN+rVV10", "program": "dft", "energy_above_hull_meV_per_atom": 281, "magnetic_order": "antiferromagnetic"}, "notes_on_the_results": {"notes": ["By Löwdin's projections, Cu1's d orbitals hold 9.34 electrons, and dxy + dx²−y² − (dxz + dyz)/2 − dz² is −0.55, with z along the axis of Vzz; Cu2's d orbitals hold 9.71 electrons, and dxy + dx²−y² − (dxz + dyz)/2 − dz² is −0.01, with z along the axis of Vzz. These counts move charge from anions to cations, so they compare only between sites with like neighbours, and to about 0.03 electron. A positive imbalance makes Vzz more positive, but uneven p orbitals, which aren't counted, often outweigh it.", "Where the asymmetry is near 1, Vzz's sign and axis say little.", "The remaining notes are on the crystal's structure and ground state.", "The spins lie 7.5 Å or more apart and hardly couple, so they would be paramagnetic at all but the lowest temperatures."]}, "run_times": {"this_property": ["r²SCAN+rVV10 single point with electric field gradients (98 atoms, 60 k-points, spin-polarised): 2.6 min on 16 vCPUs (AMD EPYC).", "r²SCAN+rVV10 single point (98 atoms, 60 k-points, spin-polarised): 3.5 min on 16 vCPUs (AMD EPYC).", "Together these used 97 vCPU-minutes."]}}